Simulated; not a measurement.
{"formula": "LiLuSn", "space_group": "P6_3mc", "property": "Mössbauer parameters", "of": {"nucleus": "119Sn"}, "method": {"name": "r²SCAN", "program": "dft", "known_error": "In our tests its isomer shifts missed 27 measured ones by 0.12 mm/s on average, and its splittings were typically a quarter off, and too large for tin(II)."}, "notes": ["The parameters are for atoms at rest. Velocities are for the γ ray of 23.87 keV. The splitting has the sign of eQVzz, for the excited level's tabulated quadrupole moment Q of −132 mb (Stone, IAEA, INDC(NDS)-0833, 2021). A site's number counts its element's sites in the structure's order.", "The isomer shift is against CaSnO₃ or SnO₂, from the density at the nucleus by a straight line that is fitted to the measured shifts of 27 sites. How well it ranks similar crystals hasn't been tested.", "Spin–orbit coupling is left out, which can move the gradients at and beside Lu and Sn. In our tests it moved some heavy elements' by next to nothing, and Bi's in Bi₂Se₃ by over half."], "values": {"sites": {"Sn1": {"isomer_shift_mm_per_s": 1.72, "quadrupole_splitting_mm_per_s": -0.26, "Vzz_1e21_V_per_m2": 3.08, "asymmetry": 0, "Vzz_axis": "along c (towards a neighbouring Li)"}, "Sn2": {"isomer_shift_mm_per_s": 1.72, "quadrupole_splitting_mm_per_s": -0.46, "Vzz_1e21_V_per_m2": 5.44, "asymmetry": 0.26, "Vzz_axis": "at 60° to its shortest bond (to Li)"}}, "mean_isomer_shift_mm_per_s": 1.72}, "structure": {"cell": {"a": 9.233, "c": 7.092}, "sites": [["Li", "2b", "1/3", "2/3", 0], ["Li", "6c", 0.1668, 0.8332, 0.3886], ["Lu", "2a", 0, 0, 0.1773], ["Lu", "6c", 0.489, 0.511, 0.6837], ["Sn", "2b", "1/3", "2/3", 0.4199], ["Sn", "6c", 0.1667, 0.8333, 0.9455]], "relaxed_in": "r²SCAN", "starting_structure": "a calculated one from the Materials Project"}, "ground_state": {"method": "r²SCAN", "program": "dft", "energy_above_hull_meV_per_atom": 0, "magnetic_order": "none"}, "notes_on_the_results": {"notes": ["At Sn1, a coarser mesh of k-points changes the quadrupole splitting by 0.01 mm/s.", "By Löwdin's projections, Sn1's valence shell holds 1.33 s and 3.60 p electrons, of which the p orbital along the axis of Vzz holds 1.19 electrons, and the two across it 1.21 each on average; Sn2's valence shell holds 1.33 s and 3.57 p electrons, of which the p orbital along the axis of Vzz holds 1.16 electrons, and the two across it 1.20 each on average. These counts move charge from anions to cations, so they compare only between sites with like neighbours, and to about 0.03 electron. In our tests an imbalance of under 0.2 electron followed the gradient poorly. In a few test crystals an s electron was worth about +3.6 mm/s of shift, and a p electron −0.4."]}, "run_times": {"this_property": ["r²SCAN single point with electric field gradients, 2 runs (24 atoms): 39 s (252 k-points) and 51 s (441 k-points) on 16 vCPUs (AMD EPYC).", "r²SCAN single point (24 atoms, 252 k-points): 47 s on 16 vCPUs (AMD EPYC).", "Together these used 37 vCPU-minutes."]}}